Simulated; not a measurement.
{"formula": "Fr4PuO5", "space_group": "I4", "property": "refractive index and optical absorption", "method": {"name": "r²SCAN+rVV10 by independent particles, moved to HSE06's gap, without excitons, local fields, phonons or spin–orbit coupling", "program": "dft", "known_error": "We have no test on magnets, and in our tests on 54 other crystals with direct gaps over 1.2 eV, it missed the refractive index measured below the gap by 3% on average."}, "notes": ["Spin–orbit coupling, which is left out, splits a partly filled f shell, and may change the gap and this spectrum markedly.", "The onsets share the error of HSE06's gap. We have no test on such magnets, and in our tests on four magnetic dioxides of actinides HSE06 missed the measured gap by 0.3 eV on average.", "The remaining notes are on the crystal's structure and ground state.", "Nearly all the compounds of Fr from which the hull is built are copies of like elements' compounds, so a missing competing phase is likelier than usual.", "A partly filled 5f shell has several states in r²SCAN, and a calculation can end in one that is up to 0.1 eV per atom above the lowest, with another gap and another ranking of the magnetic orders.", "r²SCAN puts the filled 5f levels of plutonium too high and the empty ones too low, so the real gap may be much wider than r²SCAN's, as it was by 1.5 to 2 eV in our tests of three dioxides.", "r²SCAN+rVV10 can choose the wrong magnetic order, or give one to a crystal that really has none."], "caution": "Some of these results are doubtful; see the notes after them.", "values": {"refractive_index_at_long_wavelengths": 1.91, "electronic_permittivity": 3.63, "refractive_index_at_589_nm": 1.95, "refractive_index_at_589_nm_by_polarisation": {"across c": 1.98, "along c": 1.9}, "birefringence_at_long_wavelengths": 0.077, "birefringence_at_589_nm": 0.077, "abbe_number": 27, "onset_of_direct_absorption_at_1_per_μm_eV": 3.28, "onset_above_band_gap_eV": 0.17, "onset_of_direct_absorption_at_10_per_μm_eV": 4.22, "direct_absorption_at_589_nm_per_μm": 0, "efficiency_of_an_ideal_solar_cell_0.5_μm_thick_by_direct_absorption_percent": 0.5}, "structure": {"cell": {"a": 9.056, "c": 6.077}, "sites": [["Fr", "8c", 0.0925, 0.2993, 0], ["Pu", "2a", 0, 0, 0.4771], ["O", "2a", 0, 0, 0.1375], ["O", "8c", 0.0753, 0.2061, 0.5031]], "relaxed_in": "r²SCAN+rVV10", "starting_structure": "a guess, made by putting other elements into another crystal's structure, with its cell estimated from like compounds, by learned potentials and a fit to DFT's volumes"}, "ground_state": {"method": "r²SCAN+rVV10", "program": "dft", "energy_above_hull_meV_per_atom": 11, "magnetic_order": "antiferromagnetic"}, "notes_on_the_results": {"notes": ["Every transition is moved up by 1.76 eV, which makes the least direct gap 3.12 eV, as in HSE06. That is also its band gap, to within 0.02 eV.", "The transition across r²SCAN+rVV10's least direct gap is forbidden or nearly so: its Kane energy 2|p|²/m is under 0.01 eV. No transition at that point up to 3.0 eV higher has a mean Kane energy of 1 eV.", "Some polarisation reaches 1 per μm at 3.25 eV, and each has done so by 3.54 eV. But they don't all reach it at once until 3.99 eV. By axis, it is first reached at 3.27 eV across c and 3.99 eV along c.", "Up to 10 eV, the mean ε₂, smoothed by 0.1 eV, has 7 peaks, of which the lowest in energy and the most prominent are 1.8 at 4.5 eV, 1.6 at 5.0 eV, 4.0 at 7.1 eV and 4.4 at 7.9 eV.", "Sunlight (AM1.5G) offers 1.3 mA/cm² above the band gap of 3.11 eV, of which a film 500 nm thick on a mirror, with no reflection at its front, absorbs 0.2. With only the radiative loss of a perfect absorber with that gap, a film's efficiency would be 0.5%. That is as uncertain as the absorption near the edge.", "The shift exceeds the gap that it corrects, so the strength of the absorption near the edge is uncertain. Where that absorption is strong, the index is uncertain too, even at long wavelengths. In a magnet one shift for all transitions is crude, and those within an ion's own shell, which colour many such crystals, are missing. With Pu, spin–orbit coupling could lower the edge by anything from almost nothing to about 1.2 eV, and no value from this spectrum is corrected for that. If p, d or f levels of Pu form a band edge, spin–orbit coupling mixes them, which can brighten a weak or forbidden transition, though not one that parity forbids, and can shrink the spread between polarisations. r²SCAN+rVV10 misplaces the f levels of Pu, so the transitions from or to them are unreliable.", "The order of its spins splits polarisations that the given structure makes alike, so the spread of the onsets is unsure, and the birefringence may owe something to that order.", "The remaining notes are on the crystal's structure and ground state.", "The ground state's moments on plutonium are the spins alone, without the orbital moments that spin–orbit coupling brings. The real moments on plutonium, and their order, may be quite different, or they may vanish."]}, "run_times": {"this_property": ["HSE06 single point with band energies, 2 runs (20 atoms, 12 k-points, bands at 3 k-points, spin-polarised): 16 to 22 min each on 32 vCPUs (Intel Xeon).", "PBEsol+U single point, 2 runs (20 atoms, 6 k-points, spin-polarised): 28 to 42 s each on 4 vCPUs (Intel Xeon).", "PBEsol+U search for the lowest filling of the orbitals (20 atoms, 6 k-points, spin-polarised, light settings): 94 s on 4 vCPUs (Intel Xeon).", "r²SCAN+rVV10 single point with independent-particle optics, 2 runs (20 atoms, 96 k-points, spin-polarised): 4.8 min (1 k-point for the optics, 54 empty bands) and 26 min (115 empty bands, k·p interpolation between the k-points) on 16 vCPUs.", "Together these used 29 vCPU-hours."]}}